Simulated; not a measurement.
{"formula": "YFe2B2C", "space_group": "I4/mmm", "property": "altermagnetism and spin splitting", "method": {"name": "r²SCAN", "program": "dft", "known_error": "Its classing of a given order agreed with a second analysis for all 137 antiferromagnets in our tests, so it is as sure as the calculated order and structure."}, "notes": ["The remaining notes are on the crystal's structure and ground state.", "r²SCAN puts the magnetic metals Cr, Fe and Co too low in energy beside many of their compounds, so one that has been made can seem unstable, most of all where that element is among its competing phases.", "r²SCAN can give a metal moments that are too large, or that the real one lacks, and can choose the wrong order."], "structure": {"cell": {"a": 3.489, "c": 11.201}, "sites": [["Y", "2a", 0, 0, 0], ["Fe", "4d", 0, 0.5, 0.25], ["B", "4e", 0, 0, 0.3688], ["C", "2b", 0, 0, 0.5]], "relaxed_in": "r²SCAN", "starting_structure": "a calculated one from the Alexandria database"}, "values": {"is_altermagnet": false, "largest_spin_moment_within_a_sphere_μB": 2.37}, "ground_state": {"method": "r²SCAN", "program": "dft", "energy_above_hull_meV_per_atom": 60, "magnetic_order": "antiferromagnetic"}, "notes_on_the_results": {"notes": ["In the calculated order, spins are parallel out to 5.52 Å, and opposed in all of the Fe–Fe pairs at 5.60 Å and in all at 6.12 Å. The real crystal's pattern can be another.", "It isn't an altermagnet, since a translation takes one spin's atoms to the other's, which makes the two spins' bands the same at every k-point. None of the orders that were searched is one."]}}